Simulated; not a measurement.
{"formula": "NaVMoO6", "space_group": "Cm", "property": "refractive index and optical absorption", "method": {"name": "r²SCAN by independent particles, moved to HSE06's gap, without excitons, local fields, phonons or spin–orbit coupling", "program": "dft", "known_error": "In our tests on 54 crystals with direct gaps over 1.2 eV, it missed the refractive index measured below the gap by 3% on average, while Abbe numbers were about a quarter too high, and absorption near the edge was often only half the measured."}, "notes": ["The onsets share the error of HSE06's gap. In our tests on 35 oxides of early transition metals to which it gave over 4 eV, HSE06's gap was always wider than the measured one, mostly an edge of absorption, by 1.0 eV on average.", "Coordinates of k are in the reciprocal axes of the conventional cell.", "The remaining notes are on the crystal's structure and ground state.", "In a chromate or an alkali metal's vanadate, the gap in r²SCAN can be too wide, as four were by 15 to 23% in our tests."], "caution": "The crystal's structure or ground state is in some doubt; see the notes after the results.", "values": {"refractive_index_at_long_wavelengths": 2.1, "electronic_permittivity": 4.39, "refractive_index_at_589_nm": 2.17, "refractive_index_at_589_nm_by_polarisation": {"at 5° from c": 2.08, "along b": 2.09, "nearly perpendicular to the bc plane": 2.32}, "birefringence_at_long_wavelengths": 0.212, "birefringence_at_589_nm": 0.234, "abbe_number": 21, "onset_of_direct_absorption_at_1_per_μm_eV": 4.28, "onset_above_band_gap_eV": 0.03, "onset_of_direct_absorption_at_10_per_μm_eV": 4.58, "direct_absorption_at_589_nm_per_μm": 0, "efficiency_of_an_ideal_solar_cell_0.5_μm_thick_by_direct_absorption_percent": 0.0}, "structure": {"cell": {"a": 9.442, "b": 3.645, "c": 7.236, "beta": 111.58}, "sites": [["Na", "2a", 0, 0, 0], ["V", "2a", 0.1964, 0, 0.6661], ["Mo", "2a", 0.8253, 0, 0.3858], ["O", "2a", 0.0303, 0, 0.6964], ["O", "2a", 0.3187, 0, 0.4658], ["O", "2a", 0.3257, 0, 0.8871], ["O", "2a", 0.6753, 0, 0.1629], ["O", "2a", 0.707, 0, 0.5875], ["O", "2a", 0.9815, 0, 0.3162]], "relaxed_in": "r²SCAN", "starting_structure": "a calculated one from the Materials Project"}, "ground_state": {"method": "r²SCAN", "program": "dft", "energy_above_hull_meV_per_atom": 9, "magnetic_order": "none"}, "notes_on_the_results": {"notes": ["Every transition is moved up by 1.12 eV, which makes the least direct gap 4.28 eV, as in HSE06. The band gap in HSE06 is 4.25 eV, and without phonons nothing is absorbed between the two.", "The transition across r²SCAN's least direct gap, at the zone-boundary point k = (0.5, 0.5, −0.5), is weak: its Kane energy 2|p|²/m is 0.03 eV, as a mean over polarisations. The first transition at that point whose mean Kane energy is 1 eV or more lies 2.99 eV higher.", "Some polarisation reaches 1 per μm at 4.28 eV, and at 4.47 eV all of them do, a spread of 0.20 eV. The first polarisation lies at 18° from a and the last nearly perpendicular to the ab plane, 79° apart.", "Up to 11 eV, the mean ε₂, smoothed by 0.1 eV, has peaks of 7.9 at 5.4 eV, 6.8 at 6.1 eV, 4.9 at 8.5 eV and 5.1 at 9.7 eV.", "The remaining notes are on the crystal's structure and ground state.", "The crystal lies 9 meV per atom above another structure of this formula, one from our own calculations in space group P-1."]}, "run_times": {"this_property": ["HSE06 single point with band energies (9 atoms, 50 k-points, bands at 8 k-points): 14 s on 16 vCPUs (AMD EPYC).", "r²SCAN single point with independent-particle optics (9 atoms, 144 k-points, 72-point k-mesh for the optics, 73 bands, k·p interpolation between the k-points): 66 s on 4 vCPUs (Intel Xeon).", "r²SCAN single point with independent-particle optics (9 atoms, 144 k-points, 1 k-point for the optics, 25 empty bands): 44 s on 4 vCPUs (Intel Xeon).", "Together these used 11 vCPU-minutes."]}}